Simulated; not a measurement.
{"formula": "Cr3Ir", "space_group": "Pm-3n", "property": "relaxed structure and ground state", "method": {"name": "r²SCAN+D3", "program": "dft", "in_general": "The crystal is relaxed with density functional theory in a plane-wave PAW code, using r²SCAN+D3, with spin. That is r²SCAN, a meta-GGA functional, with the D3(BJ) correction for dispersion forces. DFT starts from a learned potential's guess (PET-MAD or PET-OMat) where that lies near the starting structure, and from the starting structure too where the guess goes far. A few collinear magnetic orders are tried wherever a moment survives, and the relaxation keeps the starting symmetry unless such an order lowers it. All this is at 0 K, for perfectly ordered crystals, without zero-point energy, spin–orbit coupling or a Hubbard U. D3 adds an attraction between pairs of atoms, whose strength goes by their elements and their numbers of neighbours. It is used with Becke–Johnson damping and without its three-body term. D4 has one, but its pair terms differ too, since they depend on charges and have other fitted numbers. In the binding between layers, chains or molecules, that difference outweighed the triples in about half of 38 crystals that we compared. For some elements the pairs' strength can change abruptly with the number of neighbours, which put steps of up to 75 meV per atom in the energies of their measured crystals as we scaled the cells. Such steps turned up with Cr, Mn, Fe, Co, Ni, Ge, Mo, Tc, Ru, Pd, In, Sn, W, Re, Tl and Pb, though seldom with some of them.", "caveats": ["In our tests, without D3, r²SCAN made most magnetic metals' net moments too large, a few by over half. A weak moment can be several times too large, and even a large one may not be real.", "r²SCAN puts the magnetic metals Cr, Fe and Co too low in energy beside many of their compounds, so one that has been made can seem unstable, most of all where that element is among its competing phases. In our tests, the formation energies of CoSb, Co₂P, Zr₂Co, HfCo₂, FeGe, FeSi and Cr₃Si lay about 0.1 to 0.2 eV per atom above measured ones, but those of Pt's alloys with Cr or Fe (CrPt₃, FePt, FePt₃ and Fe₃Pt) lay about as far below."]}, "notes": ["r²SCAN puts the magnetic metals Cr, Fe and Co too low in energy beside many of their compounds, so one that has been made can seem unstable, most of all where that element is among its competing phases. In our tests, the formation energies of CoSb, Co₂P, Zr₂Co, HfCo₂, FeGe, FeSi and Cr₃Si lay about 0.1 to 0.2 eV per atom above measured ones, but those of Pt's alloys with Cr or Fe (CrPt₃, FePt, FePt₃ and Fe₃Pt) lay about as far below.", "In our tests, without D3, r²SCAN made most magnetic metals' net moments too large, a few by over half. A weak moment can be several times too large, and even a large one may not be real.", "The dispersion term of r²SCAN+D3 can change abruptly with an atom's number of neighbours. As we scaled measured crystals' cells, this put steps of up to 53 meV per atom in the energies of some with Cr. We didn't check this crystal or its elements' references for such a step. One could make its cell and energy wrong."], "structure": {"cell": {"a": 4.688}, "sites": [["Cr", "6c", 0.25, 0, 0.5], ["Ir", "2a", 0, 0, 0]], "relaxed_in": "r²SCAN+D3", "starting_structure": "a measured one from the Crystallography Open Database", "before_relaxation": {"space_group": "Pm-3n", "cell": {"a": 4.685}, "sites": [["Cr", "6c", 0.25, 0, 0.5], ["Ir", "2a", 0, 0, 0]]}}, "values": {"volume_Å3_per_atom": 12.88, "density_g_per_cm3": 11.22, "formation_energy_eV_per_atom": -0.037, "band_gap_eV": 0.0, "magnetic_order": "antiferromagnetic", "net_spin_moment_μB_per_formula_unit": 0.0, "largest_atomic_spin_moment_μB": 1.94}, "measured": ["Measured at an unlisted temperature: a = 4.685 Å (Flükiger et al., Journal of Physics and Chemistry of Solids 32, 459, 1971; COD 1524369). The relaxed volume is 0.2% larger."], "notes_on_the_results": {"notes": ["Relaxed Cr₃Ir: space group Pm-3n, 8 atoms in the primitive cell, 12.88 Å³ per atom, 11.22 g/cm³", "Neighbours: Cr has 10 Cr (2 at 2.34 and 8 at 2.87 Å) and 4 Ir at 2.62 Å. Ir has 12 Cr at 2.62 Å [icosahedron].", "Formation energy: −0.037 eV per atom, from antiferromagnetic bcc Cr (space group Im-3m) and fcc Ir (space group Fm-3m).", "Magnetism: antiferromagnetic, with no net moment. Spins are opposed in all of the Cr–Cr pairs at 2.34 Å and in half at 2.87 Å. The spins form alternating (111) layers, 1.4 Å apart. The moments within atomic spheres, whose radii are about 0.4 of each atom's shortest bond and so grow with it, are Cr ±1.94 μB.", "This is the lowest state found from 24 collinear starts. On one structure close to the final one, rougher runs with fewer k-points give the states these energies in meV per Cr, by the share of Cr–Cr pairs that are opposed: this order (all at 2.34 Å and half at 2.87 Å), −233; 2/3 at 2.34 Å and 2/3 at 2.87 Å, −134; half at 2.34 Å and half at 2.87 Å, −115; 1/3 at 2.34 Å and 1/3 at 2.87 Å, −78; parallel (0.9 μB on Cr), 0. With each relaxed and with the full k-points, this state lies 211 meV per Cr below parallel spins. The list leaves out further states, from −44 up.", "This order strains the crystal by up to 1.1%, which is averaged out in the structure above.", "Band gap (r²SCAN+D3): none, so it is a metal. The density of states at the Fermi level, averaged over about 0.1 eV, is 0.87 per eV per atom."]}, "run_times": {"this_calculation": ["r²SCAN+D3 single point, 27 runs: from 4 s (8 atoms, 500 k-points, light settings) to 80 s (16 atoms, 250 k-points, spin-polarised, light settings) on 4 vCPUs, summing to 9.0 min.", "r²SCAN+D3 single point, 9 runs (16 atoms, spin-polarised): from 7 s (6×6×6 k-mesh, light settings) to 24 s (250 k-points, light settings) on 16 vCPUs, summing to 1.9 min.", "r²SCAN+D3 relaxation, 9 runs (spin-polarised): from 6 s (8 atoms, 500 k-points, 6 steps) to 18 s (16 atoms, 6×6×6 k-mesh, 8 steps) on 16 vCPUs (AMD EPYC), summing to 94 s.", "r²SCAN+D3 single point with band energies (8 atoms, 864 k-points, bands at 213 k-points, spin-polarised): 28 s on 16 vCPUs (AMD EPYC).", "s-dftd3, D3 dispersion energies at several volumes (8 atoms): 1 s on 4 vCPUs (Intel Xeon).", "Together these used 98 vCPU-minutes."]}}